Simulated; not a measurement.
{"series": "Responses to fields and strains: Zn0.67Mg0.33O with 2 X on cation sites and 2 cation vacancies, in a cell of 48 formula units, stress-free", "what_changes": "the element X", "about": "These values are gathered from the members' own records, and the series may have further members that aren't given here. A pair of members is compared in the methods that have both. The methods disagree on it if two put it in opposite orders, each by more than any stated margin, and it's otherwise too close to tell if one is within that margin. Signs are counted likewise. A percentage is null where the mean size is within the margin. Agreement between methods doesn't show that they're right.", "quantities": [{"quantity": "the wurtzite phase's static permittivity along c", "methods_and_checks": ["DFT, for one domain at 0 K, from structures that the learned potential PET-MAD proposed. Each functional has its own relaxations. Against measurements, the static permittivity of stress-free cells in r²SCAN+rVV10 had errors of +12 to +18% (2 values) in ZnO and its alloys."], "members": [{"member": "Si", "r²SCAN+rVV10": 8.56, "r²SCAN": 8.65, "PBEsol": 9.33, "LDA": 8.81, "HSE06": 8.45}, {"member": "Ge", "r²SCAN+rVV10": 8.8, "r²SCAN": 8.85, "PBEsol": 9.58, "LDA": 9.11, "HSE06": 8.56}, {"member": "Sn", "r²SCAN+rVV10": 11.23, "r²SCAN": 10.27, "PBEsol": 11.55, "LDA": 11.49}, {"member": "Ti", "note": "Its own record lists a doubt. In r²SCAN+rVV10 the wurtzite cell would deform if it were wholly free, so its permittivity is only that of a held cell.", "LDA": 14.45}, {"member": "Zr", "r²SCAN+rVV10": 11.37, "r²SCAN": 11.13, "PBEsol": 12.04, "LDA": 11.35, "HSE06": 10.65}, {"member": "Hf", "r²SCAN+rVV10": 11.43, "r²SCAN": 11.41, "PBEsol": 12.24, "LDA": 11.41}, {"member": "Ce", "r²SCAN+rVV10": 11.63, "r²SCAN": 10.94, "PBEsol": 12.27, "LDA": 12.55, "HSE06": 10.3}]}, {"quantity": "the wurtzite phase's e33, in C/m²", "methods_and_checks": ["DFT, for one domain at 0 K, from structures that the learned potential PET-MAD proposed. Each functional has its own relaxations. Against measurements, the constants e of stress-free cells in r²SCAN+rVV10 had errors of +9 to +43% (3 values) in ZnO and its alloys."], "members": [{"member": "Si", "r²SCAN+rVV10": 1.51, "r²SCAN": 1.41, "PBEsol": 1.41, "LDA": 1.51, "HSE06": 1.29}, {"member": "Ge", "r²SCAN+rVV10": 1.59, "r²SCAN": 1.48, "PBEsol": 1.49, "LDA": 1.61, "HSE06": 1.36}, {"member": "Sn", "r²SCAN+rVV10": 2.15, "r²SCAN": 2.12, "PBEsol": 2.35, "LDA": 2.03}, {"member": "Ti", "note": "No value in r²SCAN+rVV10. It's unstable against some strain, so nothing that rests on its stiffness is given. Its own record lists a doubt. In r²SCAN+rVV10 the wurtzite cell would deform if it were wholly free.", "LDA": 2.03}, {"member": "Zr", "r²SCAN+rVV10": 1.79, "r²SCAN": 1.59, "PBEsol": 1.58, "LDA": 1.71, "HSE06": 1.43}, {"member": "Hf", "r²SCAN+rVV10": 1.9, "r²SCAN": 1.61, "PBEsol": 1.63, "LDA": 1.78}, {"member": "Ce", "r²SCAN+rVV10": 1.38, "r²SCAN": 1.42, "PBEsol": 1.3, "LDA": 1.19, "HSE06": 1.41}], "agreement": {"margin": 0.015, "all methods": {"on_each_member's_sign": {"agree": 6, "disagree": 0}, "on_each_pair's_order": {"agree": 13, "disagree": 2}}, "r²SCAN+rVV10 against LDA": {"on_each_member's_sign": {"agree": 6, "disagree": 0}, "on_each_pair's_order": {"agree": 15, "disagree": 0}, "mean_difference": 0.0817, "mean_absolute_difference_as_percent_of_the_mean_size": 5.4, "mean_absolute_difference_in_changes_between_members_as_percent_of_their_mean_size": 28.4}, "r²SCAN against LDA": {"on_each_member's_sign": {"agree": 6, "disagree": 0}, "on_each_pair's_order": {"agree": 14, "disagree": 0, "too_close_to_tell": 1}, "mean_difference": -0.0333, "mean_absolute_difference_as_percent_of_the_mean_size": 8.5, "mean_absolute_difference_in_changes_between_members_as_percent_of_their_mean_size": 52.4}, "PBEsol against LDA": {"on_each_member's_sign": {"agree": 6, "disagree": 0}, "on_each_pair's_order": {"agree": 15, "disagree": 0}, "mean_difference": -0.0117, "mean_absolute_difference_as_percent_of_the_mean_size": 9.5, "mean_absolute_difference_in_changes_between_members_as_percent_of_their_mean_size": 60.5}, "HSE06 against LDA": {"on_each_member's_sign": {"agree": 4, "disagree": 0}, "on_each_pair's_order": {"agree": 4, "disagree": 2}, "mean_difference": -0.133, "mean_absolute_difference_as_percent_of_the_mean_size": 16.1, "mean_absolute_difference_in_changes_between_members_as_percent_of_their_mean_size": 92.2}}}, {"quantity": "the wurtzite phase's d33 with its plane clamped, in pm/V", "methods_and_checks": ["DFT, for one domain at 0 K, from structures that the learned potential PET-MAD proposed. Each functional has its own relaxations. Against measurements, the constants d of stress-free cells in r²SCAN+rVV10 had errors of +71 to +122% (2 values) in ZnO and its alloys."], "members": [{"member": "Si", "r²SCAN+rVV10": 9.4, "r²SCAN": 8.66, "PBEsol": 9.0, "LDA": 9.02, "HSE06": 7.8}, {"member": "Ge", "r²SCAN+rVV10": 10.51, "r²SCAN": 9.52, "PBEsol": 10.04, "LDA": 10.26, "HSE06": 8.5}, {"member": "Sn", "r²SCAN+rVV10": 19.02, "r²SCAN": 21.25, "PBEsol": 26.45, "LDA": 15.81}, {"member": "Ti", "note": "No value in r²SCAN+rVV10. It's unstable against some strain, so nothing that rests on its stiffness is given. Its own record lists a doubt. In r²SCAN+rVV10 the wurtzite cell would deform if it were wholly free.", "LDA": 16.18}, {"member": "Zr", "r²SCAN+rVV10": 15.25, "r²SCAN": 12.36, "PBEsol": 12.66, "LDA": 13.19, "HSE06": 10.46}, {"member": "Hf", "r²SCAN+rVV10": 16.57, "r²SCAN": 12.9, "PBEsol": 13.32, "LDA": 14.1}, {"member": "Ce", "r²SCAN+rVV10": 10.65, "r²SCAN": 10.02, "PBEsol": 9.91, "LDA": 8.96, "HSE06": 9.46}], "agreement": {"margin": 0.05, "all methods": {"on_each_member's_sign": {"agree": 6, "disagree": 0}, "on_each_pair's_order": {"agree": 13, "disagree": 2}}, "r²SCAN+rVV10 against LDA": {"on_each_member's_sign": {"agree": 6, "disagree": 0}, "on_each_pair's_order": {"agree": 13, "disagree": 2}, "mean_difference": 1.68, "mean_absolute_difference_as_percent_of_the_mean_size": 14.1, "mean_absolute_difference_in_changes_between_members_as_percent_of_their_mean_size": 40.9}, "r²SCAN against LDA": {"on_each_member's_sign": {"agree": 6, "disagree": 0}, "on_each_pair's_order": {"agree": 13, "disagree": 2}, "mean_difference": 0.562, "mean_absolute_difference_as_percent_of_the_mean_size": 13.5, "mean_absolute_difference_in_changes_between_members_as_percent_of_their_mean_size": 74.9}, "PBEsol against LDA": {"on_each_member's_sign": {"agree": 6, "disagree": 0}, "on_each_pair's_order": {"agree": 14, "disagree": 1}, "mean_difference": 1.67, "mean_absolute_difference_as_percent_of_the_mean_size": 18.4, "mean_absolute_difference_in_changes_between_members_as_percent_of_their_mean_size": 117.8}, "HSE06 against LDA": {"on_each_member's_sign": {"agree": 4, "disagree": 0}, "on_each_pair's_order": {"agree": 4, "disagree": 2}, "mean_difference": -1.3, "mean_absolute_difference_as_percent_of_the_mean_size": 15.0, "mean_absolute_difference_in_changes_between_members_as_percent_of_their_mean_size": 73.4}}}, {"quantity": "the wurtzite phase's thickness coupling kt², in %", "methods_and_checks": ["DFT, for one domain at 0 K, from structures that the learned potential PET-MAD proposed. Each functional has its own relaxations. This quantity wasn't checked against measurements in ZnO."], "members": [{"member": "Si", "r²SCAN+rVV10": 15.7, "r²SCAN": 13.7, "PBEsol": 13.3, "LDA": 14.9, "HSE06": 11.9}, {"member": "Ge", "r²SCAN+rVV10": 17.7, "r²SCAN": 15.3, "PBEsol": 15.0, "LDA": 17.0, "HSE06": 13.3}, {"member": "Sn", "r²SCAN+rVV10": 29.2, "r²SCAN": 33.1, "PBEsol": 37.8, "LDA": 24.0}, {"member": "Ti", "note": "No value in r²SCAN+rVV10. It's unstable against some strain, so nothing that rests on its stiffness is given. Its own record lists a doubt. In r²SCAN+rVV10 the wurtzite cell would deform if it were wholly free.", "LDA": 20.4}, {"member": "Zr", "r²SCAN+rVV10": 21.3, "r²SCAN": 16.7, "PBEsol": 15.8, "LDA": 18.3, "HSE06": 13.7}, {"member": "Hf", "r²SCAN+rVV10": 23.7, "r²SCAN": 17.1, "PBEsol": 16.7, "LDA": 19.9}, {"member": "Ce", "r²SCAN+rVV10": 12.5, "r²SCAN": 12.8, "PBEsol": 10.6, "LDA": 8.8, "HSE06": 12.8}], "agreement": {"margin": 0.15, "all methods": {"on_each_member's_sign": {"agree": 6, "disagree": 0}, "on_each_pair's_order": {"agree": 14, "disagree": 1}}, "r²SCAN+rVV10 against LDA": {"on_each_member's_sign": {"agree": 6, "disagree": 0}, "on_each_pair's_order": {"agree": 15, "disagree": 0}, "mean_difference": 2.87, "mean_absolute_difference_as_percent_of_the_mean_size": 16.7, "mean_absolute_difference_in_changes_between_members_as_percent_of_their_mean_size": 34.9}, "r²SCAN against LDA": {"on_each_member's_sign": {"agree": 6, "disagree": 0}, "on_each_pair's_order": {"agree": 15, "disagree": 0}, "mean_difference": 0.967, "mean_absolute_difference_as_percent_of_the_mean_size": 19.8, "mean_absolute_difference_in_changes_between_members_as_percent_of_their_mean_size": 83.4}, "PBEsol against LDA": {"on_each_member's_sign": {"agree": 6, "disagree": 0}, "on_each_pair's_order": {"agree": 15, "disagree": 0}, "mean_difference": 1.05, "mean_absolute_difference_as_percent_of_the_mean_size": 24.2, "mean_absolute_difference_in_changes_between_members_as_percent_of_their_mean_size": 106.5}, "HSE06 against LDA": {"on_each_member's_sign": {"agree": 4, "disagree": 0}, "on_each_pair's_order": {"agree": 5, "disagree": 1}, "mean_difference": -1.83, "mean_absolute_difference_as_percent_of_the_mean_size": 25.9, "mean_absolute_difference_in_changes_between_members_as_percent_of_their_mean_size": 86.6}}}, {"quantity": "the wurtzite phase's C33, in GPa", "methods_and_checks": ["DFT, for one domain at 0 K, from structures that the learned potential PET-MAD proposed. Each functional has its own relaxations. Against measurements, the stiffness of stress-free cells in r²SCAN+rVV10 had errors of −19 to +14% (5 values) in ZnO and its alloys."], "members": [{"member": "Si", "r²SCAN+rVV10": 160.0, "r²SCAN": 163.0, "PBEsol": 156.0, "LDA": 167.0, "HSE06": 166.0}, {"member": "Ge", "r²SCAN+rVV10": 152.0, "r²SCAN": 156.0, "PBEsol": 149.0, "LDA": 157.0, "HSE06": 160.0}, {"member": "Sn", "r²SCAN+rVV10": 113.0, "r²SCAN": 100.0, "PBEsol": 89.0, "LDA": 128.0}, {"member": "Ti", "note": "No value in r²SCAN+rVV10. It's unstable against some strain, so nothing that rests on its stiffness is given. Its own record lists a doubt. In r²SCAN+rVV10 the wurtzite cell would deform if it were wholly free.", "LDA": 126.0}, {"member": "Zr", "r²SCAN+rVV10": 117.0, "r²SCAN": 129.0, "PBEsol": 125.0, "LDA": 129.0, "HSE06": 137.0}, {"member": "Hf", "r²SCAN+rVV10": 114.0, "r²SCAN": 125.0, "PBEsol": 122.0, "LDA": 126.0}, {"member": "Ce", "r²SCAN+rVV10": 130.0, "r²SCAN": 141.0, "PBEsol": 131.0, "LDA": 133.0, "HSE06": 149.0}], "agreement": {"margin": 1.5, "all methods": {"on_each_member's_sign": {"agree": 6, "disagree": 0}, "on_each_pair's_order": {"agree": 13, "disagree": 1, "too_close_to_tell": 1}}, "r²SCAN+rVV10 against LDA": {"on_each_member's_sign": {"agree": 6, "disagree": 0}, "on_each_pair's_order": {"agree": 13, "disagree": 0, "too_close_to_tell": 2}, "mean_difference": -9.0, "mean_absolute_difference_as_percent_of_the_mean_size": 6.4, "mean_absolute_difference_in_changes_between_members_as_percent_of_their_mean_size": 29.1}, "r²SCAN against LDA": {"on_each_member's_sign": {"agree": 6, "disagree": 0}, "on_each_pair's_order": {"agree": 13, "disagree": 1, "too_close_to_tell": 1}, "mean_difference": -4.33, "mean_absolute_difference_as_percent_of_the_mean_size": 5.0, "mean_absolute_difference_in_changes_between_members_as_percent_of_their_mean_size": 64.9}, "PBEsol against LDA": {"on_each_member's_sign": {"agree": 6, "disagree": 0}, "on_each_pair's_order": {"agree": 13, "disagree": 1, "too_close_to_tell": 1}, "mean_difference": -11.3, "mean_absolute_difference_as_percent_of_the_mean_size": 8.1, "mean_absolute_difference_in_changes_between_members_as_percent_of_their_mean_size": 70.9}, "HSE06 against LDA": {"on_each_member's_sign": {"agree": 4, "disagree": 0}, "on_each_pair's_order": {"agree": 6, "disagree": 0}, "mean_difference": 6.5, "mean_absolute_difference_as_percent_of_the_mean_size": 4.8, "mean_absolute_difference_in_changes_between_members_as_percent_of_their_mean_size": 40.6}}}]}